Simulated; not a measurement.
{"formula": "BaCaHgSb2", "space_group": "Cmc2_1", "property": "electric field gradients and quadrupole couplings", "method": {"name": "r²SCAN+rVV10", "program": "dft", "known_error": "These runs use's own PAW data, which differ from the ground state's."}, "notes": ["The gradients are for atoms at rest. Vzz is the tensor's principal value of largest size. A coupling is the size of eQVzz/h, for the isotope's tabulated quadrupole moment Q (Stone, IAEA, INDC(NDS)-0833, 2021). A site's number counts its element's sites in the structure's order.", "Spin–orbit coupling is left out, which can move the gradients at and beside Hg and Sb. In our tests it moved some heavy elements' by next to nothing, and Bi's in Bi₂Se₃ by over half.", "We haven't compared a gradient at Hg with measurement, so the known error doesn't cover it.", "The remaining notes are on the crystal's structure and ground state.", "The ground state's two gaps alone don't show whether spin–orbit coupling has inverted the bands.", "With spin–orbit coupling a gap in r²SCAN+rVV10 is usually too narrow, unless the bands are inverted, so it needn't be nearer the real one than the gap without."], "caution": "The crystal's structure or ground state is in some doubt; see the notes after the results.", "values": {"sites": {"Ba": {"Vzz_1e21_V_per_m2": 2.74, "asymmetry": 0.49, "isotope": "137Ba", "quadrupole_coupling_size_MHz": 15.6, "highest_NQR_line_MHz": 8.11}, "Ca": {"Vzz_1e21_V_per_m2": 1.21, "asymmetry": 0.22, "isotope": "43Ca", "quadrupole_coupling_size_MHz": 1.19, "highest_NQR_line_MHz": 0.254}, "Hg": {"Vzz_1e21_V_per_m2": 14.7, "asymmetry": 0.4, "Vzz_axis": "at 84° to its shortest bond (to Sb)", "isotope": "201Hg", "quadrupole_coupling_size_MHz": 137, "highest_NQR_line_MHz": 70.5}, "Sb1": {"Vzz_1e21_V_per_m2": -26.1, "asymmetry": 0.45, "isotope": "121Sb", "quadrupole_coupling_size_MHz": 343, "highest_NQR_line_MHz": 99.1}, "Sb2": {"Vzz_1e21_V_per_m2": 22.3, "asymmetry": 0.74, "isotope": "121Sb", "quadrupole_coupling_size_MHz": 293, "highest_NQR_line_MHz": 80.8}}}, "structure": {"cell": {"a": 4.717, "b": 18.631, "c": 7.409}, "sites": [["Ba", "4a", 0, 0.1978, 0], ["Ca", "4a", 0, 0.0182, 0.307], ["Hg", "4a", 0, 0.4035, 0.1466], ["Sb", "4a", 0, 0.1658, 0.5167], ["Sb", "4a", 0, 0.4406, 0.5311]], "relaxed_in": "r²SCAN+rVV10", "starting_structure": "a calculated one from the Open Quantum Materials Database"}, "ground_state": {"method": "r²SCAN+rVV10", "program": "dft", "energy_above_hull_meV_per_atom": 0, "magnetic_order": "none"}, "notes_on_the_results": {"notes": ["The remaining notes are on the crystal's structure and ground state.", "In r²SCAN+rVV10, a gap as narrow as this crystal's is often half the real one, or less."]}, "run_times": {"this_property": ["r²SCAN+rVV10 single point with electric field gradients (10 atoms, 120 k-points): 47 s on 4 vCPUs (Intel Xeon)."]}}